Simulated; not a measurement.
{"formula": "PdTi2S4", "space_group": "C2/m", "property": "Bader charges", "method": {"name": "r²SCAN, with Bader's analysis of the density", "program": "our DFT code", "known_error": "In our tests on over 100 crystals, our DFT code's and VASP's mean charges of an element differed by 0.01 e in the median, and by about 0.3 e at most, in perchlorates, where our DFT code's match a calculation with all the electrons."}, "notes": ["A Bader charge is not an oxidation state: in a salt it's usually smaller, and in an alloy it also counts how the atoms share the space.", "Our own script averages the atoms' charges, and gives any maximum of the density on a bond between two like atoms of a non-metal or metalloid to those atoms.", "Electrons between the atoms, as in an electride, count as an atom's unless the density has a maximum there."], "values": {"mean_charges_e": {"Pd": 0.38, "Ti": 1.76, "S": -0.98}, "mean_basin_volumes_Å3": {"Pd": 15.7, "Ti": 8.9, "S": 22.1}}, "structure": {"cell": {"a": 13.32, "b": 3.446, "c": 5.948, "beta": 116.48}, "sites": [["Pd", "2a", 0, 0, 0], ["Ti", "4i", 0.2553, 0, 0.2507], ["S", "4i", 0.1288, 0, 0.7968], ["S", "4i", 0.367, 0, 0.6999]], "relaxed_in": "r²SCAN", "starting_structure": "a calculated one from the Alexandria database"}, "ground_state": {"method": "r²SCAN", "program": "our DFT code", "energy_above_hull_meV_per_atom": 7, "magnetic_order": "none"}, "run_times": {"this_property": ["Our DFT code, r²SCAN single point with Bader charges (7 atoms, 784 k-points): 10 s on 16 vCPUs (AMD EPYC)."]}}